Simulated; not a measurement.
{"formula": "BaPdO(AsO4)", "space_group": "C2/c", "property": "band gap and magnetic moments under pressure", "method": {"name": "r²SCAN, from cells of slightly less and more volume with the shape and atoms relaxed, at 0 K", "program": "dft", "known_error": "In our tests of r²SCAN on nine mostly stiff crystals without moments, the gap's dE/d ln V was on average 1.0 eV from the measured one and its dE/dP 7 meV per GPa, though a soft crystal's error per GPa can be many times that, and those tests say nothing of a magnet's slopes."}, "notes": ["The remaining notes are on the crystal's structure and ground state.", "r²SCAN can choose the wrong magnetic order, or give one to a crystal that really has none."], "caution": "Some of these results are doubtful; see the notes after them.", "structure": {"cell": {"a": 7.563, "b": 9.65, "c": 6.957, "beta": 103.92}, "sites": [["Ba", "4e", 0, 0.357, 0.25], ["Pd", "4a", 0, 0, 0], ["As", "4e", 0, 0.7161, 0.25], ["O", "4e", 0, 0.0752, 0.25], ["O", "8f", 0.1215, 0.1802, 0.6257], ["O", "8f", 0.135, 0.3865, 0.9175]], "relaxed_in": "r²SCAN", "starting_structure": "a calculated one from the Alexandria database"}, "values": {"gap_slope_with_pressure_meV_per_GPa": -36.0, "gap_slope_with_log_volume_eV": 2.05, "least_direct_gap_slope_with_log_volume_eV": 0.44, "log_moment_slope_with_log_volume": 0.24, "hydrostatic_bulk_modulus_GPa": 56.9}, "ground_state": {"method": "r²SCAN", "program": "dft", "energy_above_hull_meV_per_atom": 76, "band_gap_eV": 0.11, "magnetic_order": "antiferromagnetic"}, "notes_on_the_results": {"notes": ["With 1% less and more volume (steps of 0.01 in ln V), and the shape and atoms relaxed, in the same magnetic order, the pressure changes by +0.59 and −0.55 GPa, which is a bulk modulus of 56.9 GPa. Each 1% of volume changes a by 0.57%, b by 0.18% and c by 0.13%, and the angles too.", "The r²SCAN gap changes by −21 meV when squeezed and by +20 meV when stretched, so dE/d ln V is 2.05 eV and dE/dP is −36.0 meV per GPa.", "The least direct gap changes by −5 meV when squeezed and by +4 meV when stretched, so its dE/d ln V is 0.44 eV and its dE/dP is −7.8 meV per GPa.", "The integral of the spin density's size, which is 0.06 μB per atom, changes by −0.30% when squeezed and by +0.19% when stretched, so d ln m/d ln V is 0.24.", "A slope of under 1 eV in the volume is within the method's error, so even its sign is unsure.", "The remaining notes are on the crystal's structure and ground state.", "In r²SCAN, a gap as narrow as this crystal's is often half the real one, or less."]}, "run_times": {"this_property": ["r²SCAN relaxation in a fixed cell, 9 runs (16 atoms, 180 k-points, spin-polarised): from 21 s (1 step) to 85 s (5 steps) on 16 vCPUs, summing to 5.8 min.", "r²SCAN single point with band energies, 3 runs (16 atoms, 180 k-points, spin-polarised): from 31 s (bands at 294 k-points) to 40 s (bands at 468 k-points) on 16 vCPUs (AMD EPYC), summing to 1.8 min.", "Together these used 2.0 vCPU-hours."]}}